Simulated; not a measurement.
{"formula": "Ba2CuAu6In", "space_group": "C2/m", "property": "relaxed structure and formation energy", "method": {"name": "r²SCAN", "program": "dft", "known_error": "On alloys and other crystals with few anions or none in our tests, it missed measured formation enthalpies by 0.05 eV per atom and volumes by 1.5% on average. Its competing phases and elements may have used any of our builds. Put on one zero, their energies agreed within 0.13 meV per atom in nine of ten, but about one magnetic run in fifty ended in another state."}, "notes": ["A learned potential took the relaxation's first steps, and DFT finished it. No distortion of lower symmetry was looked for, except any that an order of spins or orbitals brings, so the crystal may be unstable against one.", "The values with spin–orbit coupling rest on a further run, with no atom moved. All the others leave it out.", "The hull is built from a list of measured and predicted phases of these elements, in the same method. Most of those were relaxed by a learned potential and then loosely by DFT, which in a few left the potential's cell as it was.", "In our tests the cohesive energies of 22 transition metals missed by 0.4 eV per atom on average, and a compound carries its elements' errors in proportion.", "The states at the Fermi level are averaged over about 0.1 eV.", "A label such as Au1 counts that element's sites, in the structure's order.", "The formation energy is relative to bcc Ba, fcc Cu, fcc Au and tetragonal In.", "Our list of phases has no other structure of this formula, so none was compared."], "values": {"formation_energy_eV_per_atom": -0.496, "energy_above_hull_meV_per_atom": 77, "cohesive_energy_eV_per_atom": 3.59, "band_gap_eV": 0.0, "states_at_fermi_level_per_eV_per_atom": 0.39, "unenhanced_sommerfeld_coefficient_mJ_per_K2_per_mol_of_atoms": 0.92, "density_g_per_cm3": 10.59, "volume_Å3_per_atom": 25.62, "magnetic_order": "none", "formation_energy_with_spin_orbit_eV_per_atom": -0.489, "band_gap_with_spin_orbit_eV": 0.0, "states_at_fermi_level_with_spin_orbit_per_eV_per_atom": 0.4, "dimensions_of_bonding": 3, "is_polar": false, "nearest_neighbours_Å": {"Cu–Au": 2.53, "Au–In": 2.71, "Ba–Au": 3.47}, "neighbours": {"Ba": "11 Au at 3.47 to 3.81 Å", "Cu": "6 Au (2 at 2.53 and 4 at 2.55 Å)", "Au1": "1 Cu at 2.53 Å, 1 In at 2.71 Å, 4 Au (2 at 2.84 and 2 at 2.92 Å) and 3 Ba (2 at 3.53 and 1 at 3.55 Å)", "Au2": "1 Cu at 2.55 Å, 1 In at 2.73 Å, 3 Au (1 at 2.84, 1 at 2.88 and 1 at 2.92 Å) and 4 Ba at 3.47 to 3.81 Å [1 more Au at 3.54 Å]", "In": "6 Au (2 at 2.71 and 4 at 2.73 Å)"}, "lowest_mixture_of_other_formulas": [{"formula": "BaAu2", "space_group": "P6/mmm", "share_of_atoms": 0.433, "formation_energy_eV_per_atom": -0.816, "structure_is_from": "the Materials Project"}, {"formula": "BaAu5In2", "space_group": "Pnma", "share_of_atoms": 0.4, "formation_energy_eV_per_atom": -0.493, "structure_is_by_analogy": true}, {"formula": "Cu3Au", "space_group": "Pm-3m", "share_of_atoms": 0.133, "formation_energy_eV_per_atom": -0.041, "structure_is_from": "the Materials Project"}, {"formula": "BaAu5", "space_group": "P6/mmm", "share_of_atoms": 0.033, "formation_energy_eV_per_atom": -0.486, "structure_is_from": "the Materials Project"}], "energy_above_that_mixture_meV_per_atom": 77}, "structure": {"cell": {"a": 12.253, "b": 6.424, "c": 8.288, "beta": 128.23}, "sites": [["Ba", "4i", 0.2597, 0, 0.7074], ["Cu", "2a", 0, 0, 0], ["Au", "4i", 0.2474, 0, 0.124], ["Au", "8j", 0.0286, 0.2242, 0.7741], ["In", "2d", 0, 0.5, 0.5]], "relaxed_in": "r²SCAN", "before_relaxation": {"source": "a calculated one from the Alexandria database", "space_group": "C2/m", "cell": {"a": 12.543, "b": 6.442, "c": 8.466, "beta": 128.86}, "sites": [["Ba", "4i", 0.2579, 0, 0.7091], ["Cu", "2a", 0, 0, 0], ["Au", "4i", 0.2471, 0, 0.1211], ["Au", "8j", 0.0264, 0.2285, 0.7749], ["In", "2d", 0, 0.5, 0.5]]}}, "notes_on_the_results": {"notes": ["No lower state came from starting with parallel spins."]}, "run_times": {"relaxation_and_ground_state": ["The learned potential PET-MAD, first guess at the structure, which DFT may not use (10 atoms): 14 s on 4 vCPUs (AMD EPYC).", "r²SCAN single point, 2 runs (10 atoms): 13 s (135 k-points, light settings) and 14 s (45 k-points, spin-polarised) on 4 vCPUs (AMD EPYC).", "r²SCAN single point, 3 runs (10 atoms): from 8 s (135 k-points, spin-polarised, light settings) to 13 s (360 k-points) on 16 vCPUs (AMD EPYC), summing to 30 s.", "r²SCAN relaxation (10 atoms, 144 k-points, 5 steps): 17 s on 16 vCPUs (AMD EPYC).", "r²SCAN single point with band energies (10 atoms, 180 k-points, bands at 227 k-points): 19 s on 16 vCPUs (AMD EPYC).", "r²SCAN single point with density of states (10 atoms, 75 k-points, 600-point k-mesh for the density of states): 22 s on 16 vCPUs (AMD EPYC).", "r²SCAN+SOC single point with density of states (10 atoms, 75 k-points, 600-point k-mesh for the density of states): 51 s on 16 vCPUs (AMD EPYC).", "Together these used 40 vCPU-minutes."]}}